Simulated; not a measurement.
{"formula": "Ba6Au3P", "space_group": "P2_1/c", "property": "band gap", "method": {"name": "HSE06, without phonons or spin–orbit coupling", "program": "dft", "known_error": "In our tests HSE06 closed several narrow gaps, of up to 0.3 eV, and an optical one of 0.75 eV. A zero can also be false where the real crystal has a lower symmetry."}, "structure": {"cell": {"a": 7.97, "b": 8.695, "c": 14.25, "beta": 122.65}, "sites": [["Ba", "4e", 0.1092, 0.1773, 0.426], ["Ba", "4e", 0.2504, 0.6906, 0.423], ["Ba", "4e", 0.4075, 0.0541, 0.2566], ["Au", "2a", 0, 0, 0], ["Au", "4e", 0.1889, 0.1048, 0.7395], ["P", "2d", 0.5, 0, 0.5]], "relaxed_in": "r²SCAN", "starting_structure": "a calculated one from the Alexandria database"}, "values": {"band_gap_eV": 0.0, "band_gap_with_spin_orbit_eV": null}, "ground_state": {"method": "r²SCAN", "program": "dft", "energy_above_hull_meV_per_atom": 61, "band_gap_eV": 0.0, "band_gap_with_spin_orbit_eV": 0.0, "magnetic_order": "none"}, "notes_on_the_results": {"notes": ["HSE06 with spin–orbit coupling wasn't run, since so plain a metal would have no gap with it either."]}, "run_times": {"this_property": ["HSE06 single point with band energies (20 atoms, 12 k-points, bands at 16 k-points): 62 s on 32 vCPUs (Intel Xeon)."]}}